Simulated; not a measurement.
{"formula": "SrAu2Ga3", "space_group": "C2/m", "property": "electric field gradients and quadrupole couplings", "method": {"name": "r²SCAN", "program": "dft", "known_error": "These runs use's own PAW data, which differ from the ground state's."}, "notes": ["The gradients are for atoms at rest. Vzz is the tensor's principal value of largest size. A coupling is the size of eQVzz/h, for the isotope's tabulated quadrupole moment Q (Stone, IAEA, INDC(NDS)-0833, 2021). A site's number counts its element's sites in the structure's order.", "Spin–orbit coupling is left out, which can move the gradients at and beside Au. In our tests it moved some heavy elements' by next to nothing, and Bi's in Bi₂Se₃ by over half."], "caution": "Some of these results are doubtful; see the notes after them.", "structure": {"cell": {"a": 15.852, "b": 4.355, "c": 8.158, "beta": 114.09}, "sites": [["Sr", "4i", 0.144, 0, 0.0945], ["Au", "4i", 0.1775, 0, 0.6385], ["Au", "4i", 0.4877, 0, 0.8197], ["Ga", "4i", 0.008, 0, 0.35], ["Ga", "4i", 0.3233, 0, 0.5549], ["Ga", "4i", 0.3649, 0, 0.2365]], "relaxed_in": "r²SCAN", "starting_structure": "a calculated one from the Alexandria database"}, "values": {"sites": {"Sr": {"Vzz_1e21_V_per_m2": 3.46, "asymmetry": 0.19, "isotope": "87Sr", "quadrupole_coupling_size_MHz": 25.5, "highest_NQR_line_MHz": 4.24}, "Au1": {"Vzz_1e21_V_per_m2": 14.1, "asymmetry": 0.76, "Vzz_axis": "towards a neighbouring Ga", "isotope": "197Au", "quadrupole_coupling_size_MHz": 187, "highest_NQR_line_MHz": 102}, "Au2": {"Vzz_1e21_V_per_m2": -8.45, "asymmetry": 0.5, "Vzz_axis": "towards a neighbouring Au", "isotope": "197Au", "quadrupole_coupling_size_MHz": 112, "highest_NQR_line_MHz": 58.1}, "Ga1": {"Vzz_1e21_V_per_m2": 6.62, "asymmetry": 0.98, "isotope": "69Ga", "quadrupole_coupling_size_MHz": 27.4, "highest_NQR_line_MHz": 15.7}, "Ga2": {"Vzz_1e21_V_per_m2": -1.9, "asymmetry": 0.46, "isotope": "69Ga", "quadrupole_coupling_size_MHz": 7.87, "highest_NQR_line_MHz": 4.07}, "Ga3": {"Vzz_1e21_V_per_m2": 10.6, "asymmetry": 0.2, "isotope": "69Ga", "quadrupole_coupling_size_MHz": 43.6, "highest_NQR_line_MHz": 22.0}}}, "ground_state": {"method": "r²SCAN", "program": "dft", "energy_above_hull_meV_per_atom": 68, "magnetic_order": "none"}, "notes_on_the_results": {"notes": ["By Löwdin's projections in the DFT code, Au1's d orbitals hold 9.54 electrons, and dxy + dx²−y² − (dxz + dyz)/2 − dz² is −0.06, with z along the axis of Vzz; Au2's d orbitals hold 9.57 electrons, and dxy + dx²−y² − (dxz + dyz)/2 − dz² is −0.04, with z along the axis of Vzz. These counts move charge from anions to cations, so they compare only between sites with like neighbours, and to about 0.03 electron. A positive imbalance makes Vzz more positive, but uneven p orbitals, which aren't counted, often outweigh it.", "The gradient at Au1 and Au2 is less sure than the known error says. Those of linear gold(I) were 11 to 38% too small, and those of square-planar gold(III) up to 1.9 mm/s off, most of all where the measured one is near zero.", "At Sr, Ga1, Ga2 and Ga3, a coarser mesh of k-points may change the gradient by up to a quarter, or by 0.04 × 10²¹ V/m² where it is small.", "Where the asymmetry is near 1, Vzz's sign and axis say little."]}, "run_times": {"this_property": ["r²SCAN single point with electric field gradients (12 atoms, 864 k-points): 28 s on 16 vCPUs (Intel Xeon).", "r²SCAN single point with electric field gradients on a coarser k-mesh as a check (12 atoms, 384 k-points): 2.2 min on 4 vCPUs (Intel Xeon).", "r²SCAN single point (12 atoms, 384 k-points): 44 s on 16 vCPUs (Intel Xeon).", "Together these used 28 vCPU-minutes."]}}